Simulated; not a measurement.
{"formula": "CaZr2IrO8", "space_group": "Cmmm", "property": "magnetocrystalline anisotropy and orbital moments", "method": {"name": "r²SCAN with spin–orbit coupling, in the projected form, by second variation", "program": "dft", "known_error": "Our tests hardly cover such a crystal, and so don't give its error. r²SCAN has no unique form for spins that can tilt. On 60 random magnets with small cells, in the DFT code but with older PAW data and coarser k-meshes, the spin–orbit part in its multicollinear form, which we trust less, differed from the projected form's by a median of 21%, and had the other sign for 6. In the projected form, second variation came within 10% of self-consistent runs for 56 of the 58 of those that had both."}, "notes": ["With so heavy an element, second variation can be a third off a self-consistent result.", "With 4d and 5d ions we have set three insulators against measurements, whose sizes are uncertain by a factor of two or three. For SrRu₂O₆ and NaOsO₃ r²SCAN gave the measured easy axis, but a smaller size, by up to about five times, or fifteen with canting left out. For (NH₄)₂ReF₆, with rubidium standing in for its ammonium, it gave about twice the size that a powder's susceptibility suggests, and the other sign.", "The anisotropy is for 0 K, and includes the dipolar energy. We haven't tested the orbital moments against measurements.", "An element's sites are numbered as they come in the structure.", "The remaining notes are on the crystal's structure and ground state.", "The magnetic orders were compared without spin–orbit coupling, which is strong on Ir, and can change which is lowest.", "r²SCAN can choose the wrong magnetic order, or give one to a crystal that really has none."], "caution": "The crystal's structure or ground state is in some doubt; see the notes after the results.", "structure": {"cell": {"a": 6.794, "b": 6.878, "c": 6.548}, "sites": [["Ca", "2a", 0, 0, 0], ["Zr", "4l", 0, 0.5, 0.2457], ["Ir", "2d", 0, 0, 0.5], ["O", "4i", 0, 0.3191, 0], ["O", "4j", 0, 0.2862, 0.5], ["O", "8o", 0.1967, 0, 0.2919]], "relaxed_in": "r²SCAN", "starting_structure": "a calculated one from the Alexandria database"}, "values": {"anisotropy_constant_MJ_per_m3": 5.08, "anisotropy_energy_meV_per_magnetic_atom": 4.9, "easy_axis": "c", "hard_axis": "a", "direction_is_clear_of_the_known_error": null, "orbital_moments_μB": {"spins along c": {"Ir": -0.031, "O2": 0.021, "O3": 0.004}, "spins along b": {"Ir": -0.018, "O2": -0.013, "O3": 0.02}}}, "ground_state": {"method": "r²SCAN", "program": "dft", "energy_above_hull_meV_per_atom": 94, "magnetic_order": "antiferromagnetic"}, "notes_on_the_results": {"notes": ["In the calculated order, spins are opposed in all of the Ir–Ir pairs at 4.83 Å and in all at 6.55 Å. The real crystal's pattern can be another.", "These values may be far off, even in sign, since it is an insulator whose Ir has a d orbital of the minority spin that is 56% full.", "Spin–orbit coupling is added to the collinear state by second variation. In r²SCAN the spin moments within atomic spheres are Ir ±1.05, O2 ±0.08, O3 ±0.18 μB. Without spin–orbit coupling, and on a rough k-mesh, the gap is about 0.6 eV.", "The easiest direction comes out as c. Spins along b cost 4.85 meV per magnetic atom more, and along a, the hardest, 14.24. The barrier between the first two is K = 5.08 MJ/m³.", "In meV per magnetic atom, the energy along b less that along c is made of +4.84 from spin–orbit coupling in second variation and +0.01 from the dipolar fields between the atoms (without a sample's shape). Half the change in each element's spin–orbit energy is Ca −0.01, Zr +0.21, Ir +5.69, O −0.19. That splits what two elements cause together equally between them, and would add up to the first part if second order were exact.", "Orbital moments are means over a site's atoms, projected on orthogonalised (Löwdin) atomic orbitals, in second variation, and positive where parallel to the atom's spin.", "The dipolar part is summed over the spin density of the run without spin–orbit coupling. It leaves out each atom's field on itself, taking an atom to be all the points that lie nearest to it.", "In its projected form, r²SCAN sees the spin density only along the direction that is being tested, so a tilt of the spins away from that direction has no exchange field.", "The finest k-mesh has 384 points, with a smearing of 0.05 eV. The directions are compared by their free energies at that smearing. The PAW data and the cutoff, of 627 eV, are the defaults of the DFT code.", "The remaining notes are on the crystal's structure and ground state.", "Without a U, the gap in r²SCAN of a compound with moments on an open d shell can be several times too narrow."]}, "run_times": {"this_property": ["r²SCAN single point (24 atoms, 48 k-points, spin-polarised): 35 s on 4 vCPUs (Intel Xeon).", "NumPy and SciPy, dipolar sum over the spin density: 52 s on 4 vCPUs (Intel Xeon).", "r²SCAN single point with force-theorem magnetic anisotropy, continued from the converged state, 2 runs (24 atoms, 48 k-points, spin-polarised): 1.8 min and 4.6 min (384-point k-mesh for the non-self-consistent bands) on 4 vCPUs (Intel Xeon).", "Together these used 32 vCPU-minutes."]}}